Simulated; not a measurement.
{"formula": "K4RuH6", "space_group": "R-3c", "property": "Bader charges", "method": {"name": "r²SCAN, with Bader's analysis of the density", "program": "our DFT code", "known_error": "In our tests on over 100 crystals, our DFT code's and VASP's mean charges of an element differed by 0.01 e in the median, and by about 0.3 e at most, in perchlorates, where our DFT code's match a calculation with all the electrons."}, "notes": ["A Bader charge is not an oxidation state: in a salt it's usually smaller, and in an alloy it also counts how the atoms share the space.", "Our own script averages the atoms' charges, and gives any maximum of the density on a bond between two like atoms of a non-metal or metalloid to those atoms.", "The remaining notes are on the crystal's structure and ground state.", "The gap in r²SCAN is typically 20 to 30% too narrow, by our tests."], "values": {"mean_charges_e": {"K": 0.78, "Ru": 0.19, "H": -0.55}, "mean_basin_volumes_Å3": {"K": 23.6, "Ru": 18.4, "H": 12.8}}, "structure": {"cell": {"a": 10.131, "c": 12.896}, "sites": [["K", "6a", 0, 0, 0.25], ["K", "18e", 0.3711, 0, 0.25], ["Ru", "6b", 0, 0, 0], ["H", "36f", 0.0191, 0.1514, 0.4216]], "relaxed_in": "r²SCAN", "starting_structure": "a calculated one from the Alexandria database"}, "ground_state": {"method": "r²SCAN", "program": "our DFT code", "energy_above_hull_meV_per_atom": 17, "magnetic_order": "none"}, "run_times": {"this_property": ["Our DFT code, r²SCAN single point with Bader charges (22 atoms, 108 k-points): 22 s on 4 vCPUs (Intel Xeon)."]}}